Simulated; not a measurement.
{"film": "Rh", "face": "Rh(100)", "precursor": "[RhCl(CO)2]2", "co_reactants": ["SiH4"], "about": "A calculated cycle of thermal atomic layer deposition (ALD), in growth on one face of the film itself, so it says nothing of nucleation on another material. Its values are calculated, and use a measurement only where they say so. The precursor and the process may never have been tried, and volatility wasn't calculated. * marks an adsorbed species, (g) a gas and (s) a solid. Formulas show which atoms are joined, and no multiple bonds.", "caveat": "In rev-vdW-DF2's tests of this slab with Cl, CO and an adatom, a finer k-mesh than the energies' moved an energy of adsorption by up to 0.01 eV (0.6%), a wider cell (where the site was the same) by 0.007 eV (0.4%), and more held layers by 0.02 eV (1.1%), where the percentages are of those energies' mean size.", "series": ["Thermal ALD on Rh(100) with SiH4, in which the metal's precursor changes", "Thermal ALD on Rh(100) from [RhCl(CO)2]2, in which the co-reactant changes", "Thermal ALD from [RhCl(CO)2]2 and SiH4, in which the film or its face changes"], "conditions": "[RhCl(CO)2]2 at 10 Pa for 2 s, then SiH4 at 100 Pa for 10 s, each followed by 5 s in vacuum. Single RhCl(CO)2 units are in equilibrium with larger molecules, which are taken to land as such units with no barrier.", "method": {"slab": "The slab was cut from the crystal at rev-vdW-DF2's lattice (a = 3.811 Å), and is 7.6 Å thick, with its lowest 60% of atoms held. In rev-vdW-DF2 its surface energy is 14% above that of the lowest face that was tried, (111).", "dft": "Plane-wave PAW DFT in our DFT code. Each adsorbed fragment and each step was calculated alone on a slab about 11 to 14 Å wide. Learned potentials proposed poses and paths, and rev-vdW-DF2 gave the structures and the adsorbates' harmonic vibrations. r²SCAN+rVV10, optB88-vdW and RPBE are single points on those. optB88-vdW is close kin to rev-vdW-DF2, so their agreement shows little. RPBE has no dispersion, and can leave a molecule unbound on those structures, which acts as a false barrier to its landing, so its kinetics means little for bulky precursors.", "network": "The steps were listed by rule: the loss of each ligand, the scissions of small fragments, chosen transfers of H and of ligands, and the ways to volatile products. A step outside that list may be faster. A metal complex or silane that any of our cycles doses is taken only in the pose in which it lands, even where a step makes it on the face. Some have a form that is lower by 0.2 to about 2 eV, so such a step can be far too slow. No step here joins C* to C2*, which can matter. ", "rates": "Harmonic transition-state theory, on the adsorbates' own modes less a saddle's lowest, with those under 50 cm⁻¹ raised to that, and ideal gases with their full entropy. There's no tunnelling, and equivalent paths count once. Diffusion and a molecule's landing in its adsorbed state are assumed to have no barrier. An atom joins or leaves a solid, with no barrier, as a bare adatom. On a flat face a lone one usually lies well above the solid, so the last ligand may leave more easily at a real step or island. A metal atom can also do so with one of the face's O, as at a kink, and in a further run with one halogen. Either can give etching, which may or may not be real. Where DFT's layers of a compound film's own elements, or of Al or Zn, gather into islands, atoms also pass straight between those and the solids, which can speed etching as well as growth, though a step's values are a lone adatom's. Other atoms first have to leave theirs.", "simulation": "Our own mean-field rate equations, with 15 sites a nm² and nothing fitted to measurements, ran from the clean face for up to 100 cycles. Residues can go on building up for thousands, so even a growth that isn't marked as still changing may later fall, or stop. By-products never return, one with a metal, Si or B but no C or H leaves no faster than its vapour pressure in that functional allows (where it isn't also a reactant, and the calculated solids and 100 Pa of O2 can make it up; RPBE's is often many powers of ten above the others', and can give false etching), and the face keeps its structure. In a cycle, residues stay on top and block the face, and a solid that their chemical potentials favour is only noted. The precursor was also run by itself, on the steps that all its cycles on this face share, and once more with its metal's carbides, nitrides, oxides and phosphides free to grow and one atomic layer of the film within reach. Any carbon of its own can also become graphite, with no barrier, in a third such run, and in no other. In those three its own O, and its N except on a nitride, are crowded as its other fragments are. No other solid has a surface of its own, so the model can miss the growth of an oxide that ends a real window. The cycles ended sooner only where they repeated exactly, or were very slow to integrate. Any others are marked as still changing if their deposit varied by over 5% plus 0.005 atoms a nm² in the last 30, unless they swing. A swing's mean can depend on the time steps. Si or B that nothing takes up stays adsorbed, so its dose limits itself by assumption. Bare foreign adatoms that are under 1e-20 a site name no solid, unless the face also holds islands of them, or bare carbon chains. A gas whose solids weren't calculated is assumed to have another halide's vapour pressure: RhCl3 takes RhI3's. In rev-vdW-DF2 at 300 °C, 37 pairs of one metal's like chlorides, bromides and iodides, of which at least one was under 100 Pa, differed by a mean 0.8 powers of ten (6% of the free energy of vaporisation), and Mo's and Rh's fluorides by up to 4.", "crowding": "A fragment's binding weakens as in DFT's layers of it, or of one with the same two or more atoms other than H, and steeply beyond the densest, which a small cell can make too sharp for a large ligand. Any other, and NH3, is raised by the layer's spreading pressure times its van der Waals footprint, and if it's volatile by at most its binding. Any attraction in DFT's layers is left out, unless single atoms gather into islands. A gas with a calculated vapour pressure counts as volatile above 1e-4 Pa, a sharp switch that can itself start or stop the growth. Only this cycle's own layers lend their curves, so another cycle on this face may crowd the same fragment differently. A molecule that may lie on top of the layer takes almost no room, so one that evaporates slowly can pile up past a layer. A metal complex's saddle is raised as its reactants are, and any other by the mean of its two sides. There are no hydrogen bonds between unlike species, so NH3 and H2O are hindered too much. In 5678 of our rev-vdW-DF2 calculations of a fragment or a saddle in a layer of another, made after this rule was chosen, the mean rise was 0.52 eV, and 0.80 eV by this rule, whose mean error was 0.50 eV (77% of the rises' mean size). 40% of those layers were of O, CO, Cl or F, and 75% on pure metals. A full layer can jam, since a step's products need their whole size in it, which can give a false lack of growth. Growth can be very sensitive to those sizes: making one residue 7% smaller cut one cycle's a hundredfold, and giving fragments that differ only in H their own sizes, in place of one, moved some onsets by over 200 K, in several functionals alike. The model also assumes that H crowds only H, that bare metal atoms crowd only each other, that a co-reactant's own O, N, halogen, Si, B, Al or Zn species crowd only each other (but for O beside a halide or oxide precursor), and that all the rest crowd each other. In DFT's layers those groups do crowd each other. The assumption stands in for a real layer's defects and for reactions on top of it, so the groups' amounts can add up to more than a real face holds. One further run has a single group."}, "checks_against_measurements": ["This model missed our pass mark against published processes (70% of each outcome right, and temperatures within 50 K, better than guessing their median and 75% in order). So did an earlier version, whose cases guided its changes. It ran at its own doses, on flat faces, and is fitted to no case, but wasn't built blind to any. Growth counted, self-limited or not, at any temperature that the paper tried, unless one foreign solid stayed favoured. The figures are rev-vdW-DF2's. Its new cases are too few for a pass. Of 6 processes that grew the metal, it grew it in 3, but all of those are just old cases with one more dose. In 6 that grew an oxide or a nitride, it grew no metal, but nothing else either. For 7 precursors, its temperatures of decomposition were a mean 219 K from the published ones (42% of the absolute temperature; +162 K with its sign), or 120 K (23%; +40 K) if their carbon can become graphite, against 85 K for guessing their median. Many of the published ones are only upper bounds, and one is disputed. On the old cases, which are no test of the changes, it grew the metal in 19 of the 24 that did (RPBE in 4, and rev-vdW-DF2 in 2 if every adsorbate crowds every other), and wrongly in 3 of the 11 that didn't. It was off by 78 K (16%; +58 K) in 18 lowest reported temperatures of growth, against 47 K for guessing, and by 267 K (50%; +255 K) in 8 of decomposition, or 126 K (24%; +37 K) with graphite, against 86 K. Temperatures outside 50 to 650 °C count as those ends, and without graphite 9 of the 15 precursors didn't decompose below 650 °C. Most of the processes that grew the metal burn the ligands of Ru, Rh or Ir, and none confirms the model's growth from a chloride, or of a silicide or an aluminide.", "The model also missed our pass mark on published processes for Co, Cu, Ni, Pt, W and four nitrides, with no silicide or aluminide among them. They were listed beforehand, but the model was then changed after runs on closely related cycles, and a few weren't calculated. In rev-vdW-DF2 it grew the metal in 13 of 15 that did (7 if every adsorbate crowds every other, and 4 in RPBE), though two of those were only a Cu precursor's own decomposition. The count stayed at 13 until more of nitrogen's steps were added, which made it 14, but that came after these results had been seen, so the gain is no test. It grew the metal in just 2 of 12 more that had been set aside as poorer tests. It grew a conducting nitride in 2 of 10 that did, and only from 450 °C. Of 28 that gave an oxide, another nitride or nothing, it wrongly grew the conductor in 11 (4 with that crowding), and nothing in 14. With O₂ or O₃ as the only co-reactant, all 12 processes of Co, Cu, Ni and W really gave oxides, but it gave the metal in 7. It was off by a mean 122 K (23% of the absolute temperature; +89 K with its sign) in 11 lowest reported temperatures of growth, most of all on the nitrides, against 79 K for guessing their median. In 11 temperatures of decomposition, many only bounds and none on Cu or Ni, it was off by 264 K (51%; +264 K), or 135 K (26%; +84 K) with graphite, against 66 K. Those figures count as 650 °C the 2 that didn't grow below that, and the 7 that didn't decompose (1 with graphite).", "Against the tabulated enthalpies of 26 whole reactions of 12 precursors (halides, carbonyls and RuO₄), for each molecule of precursor, the mean absolute error was 1.57 eV (47% of the mean size) in rev-vdW-DF2, 1.59 (47%) in r²SCAN+rVV10, 1.94 (57%) in optB88-vdW and 1.76 (52%) in RPBE. Every one was too far uphill in every method, so the methods' spread doesn't show this error. VASP repeated three of them in all but RPBE, and was a further 0.05 to 0.36 eV uphill (2% to 13% of the error). In rev-vdW-DF2, 93 differences between them of over 0.3 eV (5.1 on average) were 15% off, and 95% had the right sign. So rev-vdW-DF2 missed our pass mark (0.5 eV and 15%). For 3 that burn two precursors' ligands, the mean absolute error was 5.53 eV (8.9% of the mean size) in rev-vdW-DF2, 4.46 (7.1%) in r²SCAN+rVV10, 5.67 (9.1%) in optB88-vdW and 4.88 (7.8%) in RPBE. So rev-vdW-DF2 missed our pass mark (the same).", "Against 15 barriers of small molecules on Ru, Rh, Ir and NiAl, derived from measurements (three are those of functionals that match molecular beams, one of them RPBE), the mean absolute error was 0.41 eV (46% of the mean size) in rev-vdW-DF2, 0.50 (55%) in r²SCAN+rVV10, 0.35 (39%) in optB88-vdW and 0.16 (18%) in RPBE. On average rev-vdW-DF2 put the 7 from the gas 0.56 eV (77%) too low, the 5 splittings on the surface 0.29 eV (31%) too low and the 3 recombinations 0.28 eV (22%) too high. In rev-vdW-DF2, 29 differences between them of over 0.2 eV (0.87 on average) were 58% off, and 86% had the right sign. So rev-vdW-DF2 missed our pass mark (0.2 eV and 25%, with differences under 50% off and 85% right in sign). RPBE met it. Trends between faces are barely tested. No measured case had a halogen, a precursor or a large ligand, or was on Mo or a silicide.", "Against 9 binding energies of H, O and small molecules on Ru, Rh and Ir, derived from measurements, the mean absolute error was 0.33 eV (29% of the mean size) in rev-vdW-DF2, 0.49 (43%) in r²SCAN+rVV10, 0.33 (29%) in optB88-vdW and 0.29 (25%) in RPBE. In rev-vdW-DF2, all of them were too strong. RPBE's error is mostly that of NH₃ and two alkanes, which it binds too weakly or not at all. In rev-vdW-DF2, 7 differences between them of over 0.2 eV (0.61 on average) were 25% off, and 100% had the right sign. So rev-vdW-DF2 missed our pass mark (0.2 eV and 25%, with differences under 50% off and 85% right in sign). Trends between faces are barely tested. No measured case had a halogen, a precursor or a large ligand, or was on Mo or a compound."], "this_network": {"fragments": 59, "steps": {"with a saddle": 75, "with no saddle on their lowest proposed path": 4, "with an estimated top": 4, "dropped, since a fragment of theirs falls apart by itself": 11}, "layers": 14}, "how_steps_are_given": "Each functional's list is the reaction energy and the barrier (electronic, in eV), and log10 of the rate constant per second at 200, 300 and 400 °C. All are for the bare face, and count from reactants that lie apart, so crowding changes them. A rate is the constant times each reactant's coverage, and a landing's is for one site at its dose's pressure. The bonds and the prefactor are rev-vdW-DF2's, and the prefactor goes with the electronic barrier at 300 °C. The lists of fastest steps rank only scissions, chosen transfers and desorption, and not additions or most other reverse steps, which may be faster.", "cycle": {"simulation": "rev-vdW-DF2's at 75 °C", "outcome": "self-limited growth, with solid RhSi favoured", "its last cycle's balance for each Rh atom, to two figures, without traces but with side reactions, which an endless supply of gas can make huge": "0.5 [RhCl(CO)2]2(g) + 0.39 SiH4(g) → Rh(s) + 0.25 SiCl2(g) + 0.14 SiH3Cl(g) + 2 CO(g) + 0.4 H2(g) + 0.36 HCl(g)", "doubt": "For its gases to leave at 75 °C, the model's crowding has to weaken their binding: SiCl2's by at least 2.3 eV. On a real face they may stay, or react in another way.", "route": "One closed route along that cycle's net flows, for one unit of Rh. Others run beside it, so its net reaction needn't be the balance.", "net": {"reaction": "1/2 [RhCl(CO)2]2(g) + 1/6 SiH4(g) → Rh(s) + 1/6 SiCl2(g) + 2 CO(g) + 2/3 HCl(g)", "electronic energy, and free energy at 200, 300 and 400 °C with each gas at 1 bar, in eV": {"rev-vdW-DF2": [1.63, 0.05, -0.25, -0.55], "r²SCAN+rVV10": [1.83, 0.25, -0.05, -0.35], "optB88-vdW": [1.65, 0.07, -0.23, -0.53], "RPBE": [1.69, 0.11, -0.19, -0.48]}, "agreement": "The functionals agree on the sign at 300 °C, where they differ by up to 0.20 eV, or 111% of its mean size.", "by_other_methods": {"about": "Enthalpy at 298 K, partly from measurement. The gases and the solid's free atoms are in each method, in Gaussians, with rev-vdW-DF2's vibrations. The atoms condense by their elements' measured enthalpies of sublimation (CRC Handbook, 2000), and a compound forms from its elements in rev-vdW-DF2. It has no spin–orbit coupling, whose lowering of a heavy atom would put deposition further downhill. No rate or simulation uses it. Against the tabulated enthalpies of 12 reductions of gaseous halides and oxides by H₂, the mean absolute error was 0.46 eV (20% of the mean size) in ωB97M-V, 0.55 (23%) in ωB97M(2) and 0.35 (15%) in CCSD(T). So ωB97M-V missed our pass mark (0.5 eV and 15%). On the 26 reactions by which the slabs' methods were checked, the mean absolute error was 0.72 eV (21% of the mean size) in ωB97M-V, 0.85 (25%) in ωB97M(2) and 0.32 (9.4%) in CCSD(T). On the 3 that burn ligands, the mean absolute error was 1.68 eV (2.7% of the mean size) in ωB97M-V, 1.68 (2.7%) in ωB97M(2) and 0.32 (2.1%) in CCSD(T) (on the 1 that gave a value). No scored case had Rh or Ir.", "enthalpy_at_25_°C_eV": {"ωB97M-V": 0.54, "ωB97M(2)": 1.15}}}, "doses": [{"dose": "[RhCl(CO)2]2", "sum": "1/2 [RhCl(CO)2]2(g) + 1/6 Si* + 2/3 H* → Rh(s) + 1/6 SiCl2(g) + 2 CO(g) + 2/3 HCl(g)", "steps": [{"step": "[RhCl(CO)2]2(g) → 2 RhCl(CO)2*", "times": "1/2", "rev-vdW-DF2": [-5.65, 0.0, 3.6, 3.6, 3.5], "r²SCAN+rVV10": [-6.49, 0.0, 3.6, 3.6, 3.5], "optB88-vdW": [-5.53, 0.0, 3.6, 3.6, 3.5], "RPBE": [-3.07, 0.0, 3.6, 3.5, 2.6]}, {"step": "RhCl(CO)2* → RhCl(CO)* + CO*", "rev-vdW-DF2": [-0.35, 0.05, 12.2, 12.3, 12.4], "r²SCAN+rVV10": [-0.36, 0.04, 12.4, 12.5, 12.5], "optB88-vdW": [-0.35, 0.04, 12.3, 12.4, 12.5], "RPBE": [-0.4, 0.04, 12.4, 12.4, 12.5], "bonds_at_the_saddle": "Rh–C 2.43 Å", "log10_prefactor": 12.8}, {"step": "RhCl(CO)* → RhCl* + CO*", "rev-vdW-DF2": [0.1, 0.39, 8.8, 9.5, 10.0], "r²SCAN+rVV10": [0.17, 0.36, 9.1, 9.8, 10.3], "optB88-vdW": [0.09, 0.39, 8.8, 9.5, 10.1], "RPBE": [-0.09, 0.41, 8.5, 9.3, 9.8], "bonds_at_the_saddle": "Rh–C 2.72 Å", "log10_prefactor": 12.9}, {"step": "RhCl* → Rh* + Cl*", "rev-vdW-DF2": [-0.23, 0.17, 10.5, 10.8, 11.0], "r²SCAN+rVV10": [-0.38, 0.08, 11.5, 11.7, 11.7], "optB88-vdW": [-0.2, 0.17, 10.5, 10.8, 11.0], "RPBE": [0.12, 0.41, 8.0, 8.7, 9.3], "bonds_at_the_saddle": "Rh–Cl 2.54 Å", "log10_prefactor": 12.3}, {"step": "CO* → CO(g)", "times": "2", "rev-vdW-DF2": [2.12, 2.12, -6.1, -2.3, 0.3], "r²SCAN+rVV10": [2.33, 2.33, -8.4, -4.2, -1.3], "optB88-vdW": [2.06, 2.06, -5.5, -1.8, 0.7], "RPBE": [1.66, 1.66, -1.3, 1.7, 3.7], "log10_prefactor": 16.3}, {"step": "Cl* + Si* → SiCl*", "times": "1/6", "rev-vdW-DF2": [0.25, 1.01, 2.1, 4.0, 5.3], "r²SCAN+rVV10": [0.38, 1.19, 0.2, 2.4, 4.0], "optB88-vdW": [0.2, 0.96, 2.7, 4.5, 5.7], "RPBE": [-0.19, 0.8, 4.4, 5.8, 6.9], "bonds_at_the_saddle": "Si–Cl 2.67 Å", "log10_prefactor": 12.9}, {"step": "SiCl* + Cl* → SiCl2*", "times": "1/6", "rev-vdW-DF2": [1.33, 1.52, -3.6, -0.8, 1.2], "r²SCAN+rVV10": [1.54, 1.7, -5.4, -2.3, -0.1], "optB88-vdW": [1.25, 1.48, -3.1, -0.4, 1.5], "RPBE": [1.23, 1.47, -3.0, -0.2, 1.7], "bonds_at_the_saddle": "Si–Cl 2.31 Å", "log10_prefactor": 12.6}, {"step": "SiCl2* → SiCl2(g)", "times": "1/6", "rev-vdW-DF2": [3.6, 3.6, -20.5, -14.0, -9.5], "r²SCAN+rVV10": [4.21, 4.21, -27.0, -19.4, -14.1], "optB88-vdW": [3.52, 3.52, -19.6, -13.3, -8.9], "RPBE": [2.64, 2.64, -10.3, -5.6, -2.3], "log10_prefactor": 17.6}, {"step": "Cl* + H* → HCl(g)", "times": "2/3", "note": "No minimum was found for HCl*, whose pieces stand for it.", "rev-vdW-DF2": [2.08, 2.08, -6.7, -2.9, -0.2], "r²SCAN+rVV10": [2.45, 2.45, -10.7, -6.2, -3.0], "optB88-vdW": [2.03, 2.03, -6.2, -2.5, 0.1], "RPBE": [1.33, 1.33, 1.3, 3.7, 5.4], "log10_prefactor": 15.4}, {"step": "Rh* → Rh(s)", "reaction_energy_eV": {"rev-vdW-DF2": -0.83, "r²SCAN+rVV10": -0.84, "optB88-vdW": -0.76, "RPBE": -0.67}}]}, {"dose": "SiH4", "sum": "1/6 SiH4(g) → 1/6 Si* + 2/3 H*", "steps": [{"step": "SiH4(g) → SiH* + 3 H*", "times": "1/6", "note": "No minimum was found for SiH4*, whose pieces stand for it.", "rev-vdW-DF2": [-4.11, 0.0, 5.2, 5.1, 5.1], "r²SCAN+rVV10": [-4.72, 0.0, 5.2, 5.1, 5.1], "optB88-vdW": [-3.85, 0.0, 5.2, 5.1, 5.1], "RPBE": [-3.22, 0.0, 5.2, 5.1, 5.1]}, {"step": "SiH* → Si* + H*", "times": "1/6", "rev-vdW-DF2": [-0.24, 0.55, 7.6, 8.5, 9.2], "r²SCAN+rVV10": [-0.27, 0.56, 7.4, 8.4, 9.1], "optB88-vdW": [-0.19, 0.57, 7.3, 8.3, 9.1], "RPBE": [-0.12, 0.6, 7.0, 8.1, 8.9], "bonds_at_the_saddle": "Si–H 1.56 Å", "log10_prefactor": 13.4}]}]}, "competing_reactions": {"fastest_steps_of_each_reactant_and_ligand": {"RhCl(CO)2*": [{"step": "RhCl(CO)2* → RhCl(CO)* + CO*", "values": "as above"}, {"step": "RhCl(CO)2* → Rh(CO)2* + Cl*", "rev-vdW-DF2": [-0.5, 0.09, 11.5, 11.6, 11.7], "r²SCAN+rVV10": [-0.59, 0.06, 11.8, 11.9, 12.0], "optB88-vdW": [-0.47, 0.1, 11.4, 11.5, 11.7], "RPBE": [-0.42, 0.14, 10.9, 11.2, 11.3], "bonds_at_the_saddle": "Rh–Cl 3.14 Å", "log10_prefactor": 12.4}, {"step": "RhCl(CO)2* + Si* → Rh(CO)2* + SiCl*", "rev-vdW-DF2": [-0.25, 0.82, 4.3, 5.8, 6.9], "r²SCAN+rVV10": [-0.21, 0.99, 2.5, 4.3, 5.6], "optB88-vdW": [-0.28, 0.76, 4.9, 6.3, 7.3], "RPBE": [-0.61, 0.64, 6.2, 7.4, 8.3], "bonds_at_the_saddle": "Rh–Cl 2.33 Å, Cl–Si 3.16 Å", "log10_prefactor": 13.0}, {"step": "RhCl(CO)2* → RhCl(CO)2(g)", "rev-vdW-DF2": [4.02, 4.02, -24.6, -17.2, -12.1], "r²SCAN+rVV10": [4.56, 4.56, -30.3, -22.0, -16.1], "optB88-vdW": [3.98, 3.98, -24.1, -16.9, -11.8], "RPBE": [2.44, 2.44, -7.8, -3.4, -0.3], "log10_prefactor": 18.1}], "CO*": [{"step": "CO* → CO(g)", "values": "as above"}, {"step": "CO* → C* + O*", "rev-vdW-DF2": [0.24, 2.0, -8.6, -5.0, -2.5], "r²SCAN+rVV10": [0.05, 2.01, -8.7, -5.1, -2.5], "optB88-vdW": [0.37, 2.13, -10.0, -6.1, -3.4], "RPBE": [0.64, 2.31, -11.9, -7.7, -4.8], "bonds_at_the_saddle": "C–O 1.87 Å", "log10_prefactor": 12.6}]}, "the_precursor_alone": {"about": "One dose and purge of the precursor on the clean face at 400 °C, in rev-vdW-DF2's simulation.", "gases_given_off_less_taken_up_per_nm2": {"CO(g)": 5100, "RhCl(CO)2(g)": -2600, "Cl2(g)": 1300, "[RhCl(CO)2]2(g)": -4.0, "Cl(g)": 0.021}, "left_on_each_nm2": {"Cl*": 6.9}, "doubt": "For its gases to leave at 400 °C, the model's crowding has to weaken their binding: Cl2's by at least 2.6 eV. On a real face they may stay, or react in another way.", "one_of_its_routes": "RhCl(CO)2(g) → Rh(s) + 1/2 Cl2(g) + 2 CO(g)", "steps": [{"step": "RhCl(CO)2(g) → RhCl(CO)2*", "rev-vdW-DF2": [-4.02, 0.0, -1.6, 0.5, 2.0], "r²SCAN+rVV10": [-4.56, 0.0, -2.8, -0.5, 1.1], "optB88-vdW": [-3.98, 0.0, -1.8, 0.4, 1.8], "RPBE": [-2.44, 0.0, 1.5, 3.0, 3.6]}, {"step": "RhCl(CO)2* → RhCl(CO)* + CO*", "values": "as above"}, {"step": "RhCl(CO)* → RhCl* + CO*", "values": "as above"}, {"step": "RhCl* → Rh* + Cl*", "values": "as above"}, {"step": "CO* → CO(g)", "times": "2", "values": "as above"}, {"step": "2 Cl* → Cl2(g)", "times": "1/2", "note": "No minimum was found for Cl2*, whose pieces stand for it.", "rev-vdW-DF2": [4.83, 4.83, -35.2, -26.4, -20.2], "r²SCAN+rVV10": [5.54, 5.54, -42.8, -32.6, -25.5], "optB88-vdW": [4.77, 4.77, -34.6, -25.9, -19.8], "RPBE": [3.73, 3.73, -23.5, -16.7, -12.0], "log10_prefactor": 16.1}, {"step": "Rh* → Rh(s)", "values": "as above"}]}, "by_thermodynamics": {"about": "Each reactant's most favourable overall reaction by itself or with the film, whatever its rate, among the calculated solids and this network's gases, by rev-vdW-DF2's free energy at 300 °C.", "[RhCl(CO)2]2": {"reaction": "[RhCl(CO)2]2(g) → 2 Rh(s) + 2 C(s) + 2 CO2(g) + Cl2(g)", "electronic energy, and free energy at 200, 300 and 400 °C with each gas at 1 bar, in eV": {"rev-vdW-DF2": [-0.03, -0.9, -1.07, -1.24], "r²SCAN+rVV10": [0.23, -0.64, -0.81, -0.98], "optB88-vdW": [0.19, -0.68, -0.85, -1.02], "RPBE": [0.94, 0.07, -0.1, -0.27]}, "agreement": "The functionals agree on the sign at 300 °C, where they differ by up to 0.97 eV, or 137% of its mean size."}, "SiH4": {"reaction": "2 Rh(s) + SiH4(g) → Rh2Si(s) + 2 H2(g)", "electronic energy, and free energy at 200, 300 and 400 °C with each gas at 1 bar, in eV": {"rev-vdW-DF2": [-2.31, -2.84, -2.94, -3.04], "r²SCAN+rVV10": [-2.44, -2.97, -3.07, -3.17], "optB88-vdW": [-2.1, -2.63, -2.73, -2.83], "RPBE": [-2.12, -2.65, -2.75, -2.85]}, "agreement": "The functionals agree on the sign at 300 °C, where they differ by up to 0.34 eV, or 12% of its mean size."}}, "decomposition_in_the_gas": {"method": "Single points in Gaussian bases in our DFT code, on PBE0-D3(BJ) structures, for the single steps that a search with the learned potential OrbMol-v2 found likeliest. Saddles have transition-state theory's rates, and bonds that break without one a ceiling, from rejoining at every collision. The rates are for 10 Pa of the vapour in 100 Pa of N2, and are forward ones alone, so less is lost where the products rejoin. Surfaces, chains and routes of several steps aren't counted, and can be far faster. Against 5 measured rates of silanes' and aluminium alkyls' eliminations at high pressure, the rates were off by a mean factor of 18.1 in ωB97M-V, 19.8 in PBE0-D3(BJ) and 86.0 in r²SCAN-D4. As free-energy barriers, in ωB97M-V, 8 differences between them of over 0.2 eV (0.68 on average) were 29% off, and 100% had the right sign. So ωB97M-V missed our pass mark (tenfold, with differences under 50% off and 85% right in sign). No transition metal's rate was checked, nor the slowing at low pressure. These rates aren't in the simulation.", "[RhCl(CO)2]2": {"fastest_at_400_°C": "Rh2Cl2(CO)4 → Rh2Cl2(CO)3 + CO", "log10 of a ceiling on the calculated channels' forward rate per second at 200, 300 and 400 °C": {"ωB97M-V": [-3.2, 0.6, 3.3], "PBE0-D3(BJ)": [-6.4, -2.0, 1.1], "r²SCAN-D4": [-8.6, -3.8, -0.5], "ωB97M(2)": [-6.1, -1.8, 1.2]}, "notes_on_the_results": {"doubts": ["The splitting of Rh2Cl2(CO)4 isn't counted as decomposition. In ωB97M-V, under 0.1% of the formula units in 10 Pa are single RhCl(CO)2 at 100 °C, and 0.156% at 400 °C. The total lacks their reactions with each other, and the oligomers' own channels, but for a neutral ligand's loss."]}}, "SiH4": {"fastest_at_400_°C": "SiH4 → SiH2 + H2", "doubts": ["This molecule is one of the check's. At 837 °C and high pressure, ωB97M-V's rate for single molecules is 7.4 times too slow."], "log10 of the calculated channels' forward rate per second at 200, 300 and 400 °C": {"ωB97M-V": [-13.9, -9.4, -6.3], "PBE0-D3(BJ)": [-14.8, -10.2, -6.9], "r²SCAN-D4": [-15.2, -10.5, -7.2], "ωB97M(2)": [-14.9, -10.2, -7.0], "CCSD(T)": [-14.4, -9.8, -6.7]}}}}, "simulated_growth": {"about": "Simulated every 25 °C. Growth is the metal's atoms a nm² in the last cycle, and counts from 0.15. It's unlimited, as in chemical vapour deposition, if it's over 30 or if a dose of the precursor by itself still deposits over a quarter as much after 200 to 1,900 s of it, on the shared steps, which lack any traps or routes that this cycle's add. That deposit may then still be changing, by tenfold or more. What one reactant deposits otherwise is named at about that share, and etching is a net loss of the metal. Such rates assume an endless supply of gas. Self-limited growth needn't be saturated, since the cycle may clear the residues that stop a reactant by itself. A window is where growth is self-limited, the metal's share of the deposit is within 9 at.% of the film's, the precursor doesn't go on depositing with its residues, and no foreign solid is named. One is named only if it's favoured at the end of every dose (in unlimited growth, of the precursor's), among the elements and the incomplete set of compounds, nearly all binary, that were calculated. The face also has to hold over one atom a nm² of each of its foreign elements, even if only in whole ligands, so a solid may be favoured within a window too. Of several, the one that gains most for each of its atoms is named, though another may be more stable. Where the cycles swing, and no solid passes that test in all of them, one that passes it in over half of them is named. All four functionals put every checked deposition from a halide, a carbonyl or RuO4 too far uphill, by about half of its enthalpy's mean size, so a lack of growth, or etching, may be false even where they agree.", "doubt": "The precursor's carbon has no sink in the model's main runs, so any that stays shuts the face, and limits the growth by assumption. A lack of deposition by the precursor alone, or a window's upper end, is therefore no sign that it's stable. In the other limit, if its carbon can also become graphite with no barrier, which may be too easy, the precursor alone first goes on depositing at 200 °C in rev-vdW-DF2. Only bare C atoms and chains become graphite, so any other fragments can jam the face, and delay that by over 100 K. RhCl3 (which is assumed to be as volatile as RhI3) leaves as fast as its vapour pressure in the model allows at 475 to 575 °C in rev-vdW-DF2; 550 to 650 °C in r²SCAN+rVV10; 525 to 650 °C in optB88-vdW. That rate is an upper bound, and the pressure can be several powers of ten off, so any etching, onset or end of growth there is unsure. At 125 to 200 °C in rev-vdW-DF2; 150 to 275 °C in r²SCAN+rVV10; 125 to 200 °C in optB88-vdW; 75 to 175 °C in RPBE growth counts as unlimited only because it's over 30 atoms a nm². It may be saturated, since one layer of Si or B can reduce about 70. At 50 °C in RPBE the cycles don't settle, but swing, and their mean is given. Such swings need the model's uniform layer, and may not be real.", "rev-vdW-DF2": {"outcomes": {"50 °C": "self-limited growth, with solid Si favoured", "75 to 100 °C": "self-limited growth, with solid RhSi favoured", "125 to 225 °C": "unlimited growth, with solid Rh2Si favoured", "250 to 650 °C": "unlimited growth"}, "°C": [100, 150, 200, 250, 300, 350, 400], "Rh in a cycle": [7.1, 36, 37, 54, 120, 560, 2600], "Rh from the precursor alone, with no sink for its carbon": [0, 0.011, 0.39, 7.4, 78, 530, 2600], "Rh from the precursor alone, if its residues can form solids, and its carbon graphite, with no barrier": [0, 0.011, 0.39, 7.4, 78, 530, 2600], "C left in broken ligands by its first dose": [0, 0, 0, 0, 0, 0, 0]}, "r²SCAN+rVV10": {"outcomes": {"50 °C": "no growth of Rh, with solid Rh3Si4 favoured", "75 °C": "self-limited growth, with solid Rh3Si4 favoured", "100 to 125 °C": "self-limited growth, with solid RhSi favoured", "150 °C": "unlimited growth, with solid Rh5Si3 favoured", "175 to 275 °C": "unlimited growth, with solid Rh2Si favoured", "300 to 650 °C": "unlimited growth"}, "°C": [100, 150, 200, 250, 300, 350, 400], "Rh in a cycle": [1.3, 32, 35, 37, 43, 71, 170], "Rh from the precursor alone, with no sink for its carbon": [0, 0, 0, 0.075, 1.3, 15, 120], "Rh from the precursor alone, if its residues can form solids, and its carbon graphite, with no barrier": [0, 0, 0, 0.075, 1.3, 15, 120], "C left in broken ligands by its first dose": [0, 0, 0, 0, 0, 0, 0], "at_50_°C_where_the_cycles_give_no_growth": {"left_on_each_nm2": {"Si*": 18, "CO*": 12, "H*": 6.8}, "most_limiting_step": "CO* → CO(g), in the dose and purge of SiH4. Its barrier on the bare face is 2.33 eV. Made ten times faster both ways, it raises the growth a few cycles later from 0.021 to 0.13, the most of 5 tried that pile up no residue. Over the last 20 of 200 more cycles the mean growth is 0.13 with that haste, and 0.021 without."}}, "optB88-vdW": {"outcomes": {"50 to 100 °C": "self-limited growth, with solid RhSi favoured", "125 to 200 °C": "unlimited growth, with solid Rh2Si favoured", "225 to 650 °C": "unlimited growth"}, "°C": [100, 150, 200, 250, 300, 350, 400], "Rh in a cycle": [22, 34, 36, 57, 110, 440, 1900], "Rh from the precursor alone, with no sink for its carbon": [0, 0.011, 0.4, 6.8, 63, 400, 1900], "Rh from the precursor alone, if its residues can form solids, and its carbon graphite, with no barrier": [0, 0.011, 0.4, 6.8, 63, 400, 1900], "C left in broken ligands by its first dose": [0, 0, 0, 0, 0, 0, 0]}, "RPBE": {"outcomes": {"50 °C": "self-limited growth, with solid Rh3Si4 favoured", "75 °C": "unlimited growth, with solid Rh5Si3 favoured", "100 to 150 °C": "unlimited growth, with solid Rh2Si favoured", "175 to 650 °C": "unlimited growth"}, "°C": [100, 150, 200, 250, 300, 350, 400], "Rh in a cycle": [33, 34, 38, 71, 360, 1800, 6300], "Rh from the precursor alone, with no sink for its carbon": [0, 0.097, 2.5, 36, 320, 1800, 6300], "Rh from the precursor alone, if its residues can form solids, and its carbon graphite, with no barrier": [0, 0.097, 2.5, 36, 320, 1800, 6300], "where_the_layer_swings_from_cycle_to_cycle_so_that_the_last_ones'_mean_is_given": "50 °C", "C left in broken ligands by its first dose": [0, 0, 0, 0, 0, 0, 0]}, "rev-vdW-DF2, if every adsorbate crowds every other": {"50 to 650 °C": "no growth of Rh, with solid RhSi favoured"}, "rev-vdW-DF2, if a metal atom can join or leave the film with one halogen, as at a kink": {"50 °C": "self-limited growth, with solid Si favoured", "75 to 100 °C": "self-limited growth, with solid RhSi favoured", "125 to 225 °C": "unlimited growth, with solid Rh2Si favoured", "250 to 650 °C": "unlimited growth"}}, "one_simulated_cycle": {"about": "Cycle 13 of rev-vdW-DF2's simulation at 75 °C, on each nm². Only the largest amounts are given.", "doses": [{"dose": "[RhCl(CO)2]2", "gases_given_off_less_taken_up": {"CO(g)": 1.4, "[RhCl(CO)2]2(g)": -0.36, "HCl(g)": 0.26, "SiCl2(g)": 0.18}, "left_after_its_purge": {"Si*": 17, "CO*": 10, "SiCl*": 0.099}}, {"dose": "SiH4", "gases_given_off_less_taken_up": {"H2(g)": 0.29, "SiH4(g)": -0.28, "SiH3Cl(g)": 0.099, "CO(g)": 0.0053}, "left_after_its_purge": {"Si*": 18, "CO*": 10, "H*": 0.26}}]}, "simulated_window_up_to_400_°C": {"rev-vdW-DF2": "none", "r²SCAN+rVV10": "none", "optB88-vdW": "none", "RPBE": "none", "agreement": "No functional has one.", "rev-vdW-DF2, if every adsorbate crowds every other": "none", "rev-vdW-DF2, if a metal atom can join or leave the film with one halogen, as at a kink": "none", "self-limited growth, without the window's other conditions": {"rev-vdW-DF2": "50 to 100 °C", "r²SCAN+rVV10": "75 to 125 °C", "optB88-vdW": "50 to 100 °C", "RPBE": "50 °C"}}}